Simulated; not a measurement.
{"formula": "BaAgBr3", "space_group": "C2/m", "property": "refractive index and optical absorption", "method": {"name": "r²SCAN+rVV10 by independent particles, moved to HSE06's gap, without excitons, local fields, phonons or spin–orbit coupling", "program": "dft", "known_error": "In our tests on 54 crystals with direct gaps over 1.2 eV, it missed the refractive index measured below the gap by 3% on average, while Abbe numbers were about a quarter too high, and absorption near the edge was often only half the measured."}, "notes": ["The onsets rest on HSE06's gap, which is too narrow in such halides, and leave out excitons, which lower a real edge and so take back part of that error. In our tests on five, that gap lay from 1.5 eV under the measured edge of absorption to 0.3 above it.", "The remaining notes are on the crystal's structure and ground state.", "r²SCAN+rVV10 puts Cu's and Ag's filled d levels too high, so such a compound's gap is typically 1 to 2 eV too narrow, and can close."], "values": {"refractive_index_at_long_wavelengths": 1.89, "electronic_permittivity": 3.57, "refractive_index_at_589_nm": 1.93, "refractive_index_at_589_nm_by_polarisation": {"at 36° from c": 1.91, "along b": 1.92, "at 35° from a": 1.96}, "birefringence_at_long_wavelengths": 0.042, "birefringence_at_589_nm": 0.048, "abbe_number": 28, "onset_of_direct_absorption_at_1_per_μm_eV": 4.31, "onset_above_band_gap_eV": 0.24, "onset_of_direct_absorption_at_10_per_μm_eV": 5.25, "direct_absorption_at_589_nm_per_μm": 0, "efficiency_of_an_ideal_solar_cell_0.5_μm_thick_by_direct_absorption_percent": 0.0}, "structure": {"cell": {"a": 14.095, "b": 9.887, "c": 4.719, "beta": 88.83}, "sites": [["Ag", "4g", 0, 0.2018, 0], ["Ba", "4i", 0.2601, 0, 0.2315], ["Br", "4i", 0.1047, 0, 0.7381], ["Br", "8j", 0.1444, 0.3076, 0.2699]], "relaxed_in": "r²SCAN+rVV10", "starting_structure": "a calculated one from the Alexandria database"}, "ground_state": {"method": "r²SCAN+rVV10", "program": "dft", "energy_above_hull_meV_per_atom": 59, "magnetic_order": "none"}, "notes_on_the_results": {"notes": ["Every transition is moved up by 0.80 eV, which makes the least direct gap 4.07 eV, as in HSE06. That is also its band gap.", "The transition across r²SCAN+rVV10's least direct gap, at Γ, is allowed: its Kane energy 2|p|²/m is 1.23 eV, as a mean over polarisations.", "Some polarisation reaches 1 per μm at 4.10 eV, and at 4.56 eV all of them do, a spread of 0.46 eV. The first polarisation lies along b and the last at 35° from a, 90° apart.", "Up to 11 eV, the mean ε₂, smoothed by 0.1 eV, has a peak of 5.9 at 8.3 eV."]}, "run_times": {"this_property": ["HSE06 single point (10 atoms, 16 k-points): 6 s on 16 vCPUs (AMD EPYC).", "r²SCAN+rVV10 single point with independent-particle optics (10 atoms, 48 k-points, 12-point k-mesh for the optics, 117 bands, k·p interpolation between the k-points): 56 s on 4 vCPUs (Intel Xeon).", "r²SCAN+rVV10 single point with independent-particle optics (10 atoms, 48 k-points, 1 k-point for the optics, 34 empty bands): 35 s on 4 vCPUs (Intel Xeon).", "Together these used 7.7 vCPU-minutes."]}}